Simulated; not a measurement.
{"formula": "Pd8SbTe2", "space_group": "C2/m", "property": "optical response and colour of a metal", "method": {"name": "r²SCAN", "program": "dft", "known_error": "In our tests on 21 metals, its reflectance near 633 nm missed the measured one by 4 percentage points in the median, but by 19 to 28 in copper, TiN and AuAl₂, and in an earlier test by 38 in VN."}, "notes": ["The spectrum is that of independent particles, without local fields or spin–orbit coupling. The free electrons' damping isn't calculated, but taken as 0.1 eV. The transitions between bands are smeared by 0.1 eV, and their lifetimes, which would smooth peaks and dips, are left out.", "A reflectance is a flat surface's at normal incidence, and the colour is that of its mirror reflection in daylight. They and ε are means over polarisations. The film is free-standing and has that mean ε, and the sunlight is AM1.5G. The sphere is far smaller than the wavelength, and a value for a range is a mean over photon energy.", "The lowest plasmon is taken as the first energy at which ε₁ rises through zero with an ε₂ under 2, or under 5 if that zero is sharp. The strongest peak of energy loss can lie far higher. Over 8 eV ε₁ often grazes zero, so the plasmon can be many eV wide, and another zero could have counted. Its energy hasn't been tested against measurement."], "values": {"unscreened_plasma_energy_of_free_electrons_eV": 3.6, "least_unscreened_plasma_energy_over_polarisations_eV": 2.93, "polarisation_of_plasmon_and_onset": "in the direction in which the crystal conducts best", "lowest_plasmon_eV": 13.47, "interband_onset_eV": null, "reflectance_percent": {"450 nm": 48, "550 nm": 57, "633 nm": 57, "650 nm": 58}, "permittivity_at_633_nm": {"ε1": -4.7, "ε2": 17}, "interband_ε2": {"0.5 eV": 87, "0.75 eV": 56, "1 eV": 43, "1.25 eV": 34, "1.5 eV": 27, "2 eV": 16, "3 eV": 12, "5 eV": 5.7}, "plasmonic_quality_−ε1/ε2_at_633_nm": 0.28, "colour_CIELAB": {"L*": 79, "a*": -1, "b*": 7, "C*": 7}, "sunlight_absorbed_by_an_opaque_piece_percent": 38, "daylight_through_a_10_nm_film_percent": 28, "width_of_hyperbolic_range_eV": 0.0, "absorption_of_a_small_sphere_in_water_um2_per_um3": {"400 to 700 nm": 19, "700 to 1350 nm": 4.6}, "mean_interband_ε2_from_800_to_2500_nm": 46}, "structure": {"cell": {"a": 15.19, "b": 4.176, "c": 6.263, "beta": 107.67}, "sites": [["Pd", "4i", 0.0856, 0, 0.4472], ["Pd", "4i", 0.1767, 0, 0.9274], ["Pd", "4i", 0.3562, 0, 0.7974], ["Pd", "4i", 0.4644, 0, 0.2533], ["Sb", "2a", 0, 0, 0], ["Te", "4i", 0.3067, 0, 0.3401]], "relaxed_in": "r²SCAN", "starting_structure": "a calculated one from the Alexandria database"}, "ground_state": {"method": "r²SCAN", "program": "dft", "energy_above_hull_meV_per_atom": 32, "magnetic_order": "none"}, "notes_on_the_results": {"notes": ["The free electrons' plasma energy is 3.60 eV (4.0 at 37° from c, 3.8 along b and 2.9 at 19° from a). The plasmon is given for light polarised in the direction in which the crystal conducts best. That polarisation's ε₁ first rises through zero at 5.29 eV, but with an ε₂ of 5.5 that is too damped to count as a plasmon. The lowest zero that is sharp, or has little loss, is the plasmon at 13.47 eV.", "For light polarised in the direction in which the crystal conducts best, the ε₂ of the transitions between bands is already over 1 at 0.3 eV, the lowest energy that is looked at, so no onset is given. A clear window, in which it stays under 1 just above the plasmon, is looked for only where the plasmon lies under 5 eV.", "At 633 nm, by axis, ε is −10 + 16i nearly perpendicular to the ab plane, −3.2 + 16i along b and −0.98 + 18i at 9° from a. Depending on the polarisation, the reflectance runs from 53 to 65%, a contrast of 12 points.", "The absorption of a small sphere of it in water has no strong, clear peak between 0.5 and 5 eV, but rises to 66 μm² per μm³ by 5 eV. The sphere's plasmon needs ε₁ near −3.5 and a small ε₂.", "From 4.81 eV to 5.37 eV, ε₁ is negative for one polarisation and positive for another, and that is the widest of several such stretches. But to count as hyperbolic it has to be larger in size than ε₂ in both, and no such range is 0.05 eV wide. Within that stretch it comes nearest at 4.97 eV, where ε is −0.66 + 6.1i at 29° from c and 0.62 + 5.6i at 11° from a."]}, "run_times": {"this_property": ["r²SCAN single point with independent-particle optics (11 atoms, 360 k-points, 180-point k-mesh for the optics, 194 bands, k·p interpolation between the k-points): 96 s on 16 vCPUs (AMD EPYC)."]}}